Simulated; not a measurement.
{"formula": "PaTcH5", "space_group": "Immm", "property": "Bader charges", "method": {"name": "r²SCAN, with Bader's analysis of the density", "program": "our DFT code", "known_error": "In our tests on over 100 crystals, our DFT code's and VASP's mean charges of an element differed by 0.01 e in the median, and by about 0.3 e at most, in perchlorates, where our DFT code's match a calculation with all the electrons."}, "notes": ["A Bader charge is not an oxidation state: in a salt it's usually smaller, and in an alloy it also counts how the atoms share the space.", "Our own script averages the atoms' charges, and gives any maximum of the density on a bond between two like atoms of a non-metal or metalloid to those atoms.", "Electrons between the atoms, as in an electride, count as an atom's unless the density has a maximum there.", "The values leave out spin–orbit coupling.", "The remaining notes are on the crystal's structure and ground state.", "Few compounds of Pa have been made, so a missing competing phase is likelier than usual.", "A partly filled 5f shell has several states in r²SCAN, and a calculation can end in one that is up to 0.1 eV per atom above the lowest, with another gap and another ranking of the magnetic orders. In our tests, r²SCAN's volumes for metals with moments on uranium, plutonium or americium ran from 6% too small to 15% too large.", "The ground state's moments on protactinium are the spins alone, without the orbital moments that spin–orbit coupling brings. The real moments on protactinium, and their order, may be quite different, and in many such metals they vanish.", "DFT can miss strong correlation in the 5f bands of protactinium, so the real states at the Fermi level may be quite different."], "caution": "The crystal's structure or ground state is in some doubt; see the notes after the results.", "structure": {"cell": {"a": 3.873, "b": 4.62, "c": 6.577}, "sites": [["Pa", "2a", 0, 0, 0], ["Tc", "2c", 0.5, 0.5, 0], ["H", "2d", 0.5, 0, 0.5], ["H", "8l", 0, 0.2803, 0.325]], "relaxed_in": "r²SCAN", "starting_structure": "a calculated one from the Alexandria database"}, "values": {"mean_charges_e": {"Pa": 2.08, "Tc": 0.2, "H": -0.46}, "mean_basin_volumes_Å3": {"Pa": 18.1, "Tc": 15.5, "H": 5.0}}, "ground_state": {"method": "r²SCAN", "program": "our DFT code", "energy_above_hull_meV_per_atom": 3, "magnetic_order": "antiferromagnetic"}, "notes_on_the_results": {"notes": ["The remaining notes are on the crystal's structure and ground state.", "Only some starts reach its moments, and DFT often gives such a metal moments that the real one lacks, so this one's may not be real.", "Spin–orbit coupling takes the ground state's density of states at the Fermi level from 0.19 to 0.24 per eV per atom."]}, "run_times": {"this_property": ["Our DFT code, r²SCAN single point with Bader charges (14 atoms, 768 k-points, spin-polarised): 2.0 min on 16 vCPUs (Intel Xeon)."]}}